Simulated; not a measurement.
{"formula": "Ce6US12", "space_group": "R-3", "property": "Bader charges", "method": {"name": "r²SCAN+rVV10, with Bader's analysis of the density", "program": "our DFT code", "known_error": "In our tests on over 100 crystals, our DFT code's and VASP's mean charges of an element differed by 0.01 e in the median, and by about 0.3 e at most, in perchlorates, where our DFT code's match a calculation with all the electrons."}, "notes": ["Sites are numbered by element in the order of the structure's list, and are given only where an element's atoms differ by 0.05 e or more.", "A Bader charge is not an oxidation state: in a salt it's usually smaller, and in an alloy it also counts how the atoms share the space.", "Our own script averages the atoms' charges, and gives any maximum of the density on a bond between two like atoms of a non-metal or metalloid to those atoms.", "Electrons between the atoms, as in an electride, count as an atom's unless the density has a maximum there.", "The values leave out spin–orbit coupling.", "The remaining notes are on the crystal's structure and ground state.", "r²SCAN leaves the 4f electron of trivalent Ce at the Fermi level, which can make an insulator a metal. A partly filled 4f shell has several states in r²SCAN, and a calculation can end in one that is up to 0.1 eV per atom above the lowest.", "A partly filled 5f shell has several states in r²SCAN, and a calculation can end in one that is up to 0.1 eV per atom above the lowest, with another gap and another ranking of the magnetic orders.", "The ground state's moments on uranium are the spins alone, without the orbital moments that spin–orbit coupling brings. The real moments on uranium, and their order, may be quite different, or they may vanish.", "r²SCAN+rVV10 can give a metal moments that are too large, or that the real one lacks, and can choose the wrong order."], "caution": "The crystal's structure or ground state is in some doubt; see the notes after the results.", "values": {"mean_charges_e": {"Ce": 1.95, "U": 2.18, "S": -1.15}, "charges_of_unlike_sites_e": {"S1": -1.19, "S2": -1.12}, "mean_basin_volumes_Å3": {"Ce": 20.0, "U": 18.6, "S": 29.9}}, "structure": {"cell": {"a": 12.23, "c": 11.515}, "sites": [["Ce", "18f", 0.0478, 0.2663, 0.6423], ["U", "3a", 0, 0, 0], ["S", "18f", 0.0337, 0.2195, 0.3966], ["S", "18f", 0.0494, 0.2038, 0.885]], "relaxed_in": "r²SCAN+rVV10", "starting_structure": "a calculated one from the Alexandria database"}, "ground_state": {"method": "r²SCAN+rVV10", "program": "our DFT code", "energy_above_hull_meV_per_atom": 34, "magnetic_order": "ferromagnetic", "kind_of_order_is_decided_in_this_method": false}, "notes_on_the_results": {"notes": ["The remaining notes are on the crystal's structure and ground state.", "The magnetic order is undecided, since the lowest states are too close to rank with confidence.", "The ground state's Fermi level lies less than 0.1 eV below a gap of about 0.4 eV, with 1 hole between them for every 19 atoms. r²SCAN puts the filled 5f levels of uranium too high and the empty ones too low, which can close a gap, and then makes its magnetic order unreliable."]}, "run_times": {"this_property": ["Our DFT code, r²SCAN+rVV10 single point with Bader charges (19 atoms, 6×6×6 k-mesh, spin-polarised): 1.9 min on 16 vCPUs (Intel Xeon)."]}}